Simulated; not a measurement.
{"formula": "LiVCoGa", "space_group": "F-43m", "property": "Bader charges", "method": {"name": "r²SCAN, with Bader's analysis of the density", "program": "our DFT code", "known_error": "In our tests on over 100 crystals, our DFT code's and VASP's mean charges of an element differed by 0.01 e in the median, and by about 0.3 e at most, in perchlorates, where our DFT code's match a calculation with all the electrons."}, "notes": ["A Bader charge is not an oxidation state: in a salt it's usually smaller, and in an alloy it also counts how the atoms share the space.", "Our own script averages the atoms' charges, and gives any maximum of the density on a bond between two like atoms of a non-metal or metalloid to those atoms.", "The remaining notes are on the crystal's structure and ground state.", "r²SCAN puts the magnetic metals Cr, Fe and Co too low in energy beside many of their compounds, so one that has been made can seem unstable, most of all where that element is among its competing phases.", "In an intermetallic compound, boride, carbide or silicide of a transition metal, the gap in r²SCAN can be too wide as well as too narrow."], "structure": {"cell": {"a": 5.696}, "sites": [["Li", "4a", 0, 0, 0], ["V", "4c", 0.25, 0.25, 0.25], ["Co", "4b", 0.5, 0.5, 0.5], ["Ga", "4d", 0.75, 0.75, 0.75]], "relaxed_in": "r²SCAN", "starting_structure": "a calculated one from the Alexandria database"}, "values": {"mean_charges_e": {"Li": 0.81, "V": 0.86, "Co": -1.21, "Ga": -0.46}, "mean_basin_volumes_Å3": {"Li": 2.7, "V": 11.5, "Co": 16.1, "Ga": 15.9}}, "ground_state": {"method": "r²SCAN", "program": "our DFT code", "energy_above_hull_meV_per_atom": 66, "magnetic_order": "none"}, "run_times": {"this_property": ["Our DFT code, r²SCAN single point with Bader charges (4 atoms, 9×9×9 k-mesh): 11 s on 4 vCPUs (Intel Xeon)."]}}